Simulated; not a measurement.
{"formula": "Au2SbSe", "space_group": "R-3m", "property": "Mössbauer parameters", "of": {"nucleus": "121Sb"}, "method": {"name": "r²SCAN", "program": "dft", "known_error": "In our tests its isomer shifts missed 16 measured ones by 0.5 mm/s on average, and its quadrupole couplings missed 83 measured ones of various elements, three of them Sb's, by 10% in the median."}, "notes": ["The parameters are for atoms at rest. Velocities are for the γ ray of 37.13 keV. The coupling is eQVzz, for the ground level's tabulated quadrupole moment Q of −543 mb (Stone, IAEA, INDC(NDS)-0833, 2021).", "The isomer shift is against InSb, from the density at the nucleus by a straight line that is fitted to the measured shifts of 16 sites. In our tests that line put InSb itself at +0.47 mm/s, and not at zero. How well it ranks similar crystals hasn't been tested.", "Spin–orbit coupling is left out, which can move the gradients at and beside Au and Sb. In our tests it moved some heavy elements' by next to nothing, and Bi's in Bi₂Se₃ by over half."], "values": {"sites": {"Sb": {"isomer_shift_mm_per_s": -1.88, "quadrupole_coupling_mm_per_s": 2.75, "Vzz_1e21_V_per_m2": -6.28, "asymmetry": 0, "Vzz_axis": "along c"}}}, "structure": {"cell": {"a": 3.912, "c": 19.676}, "sites": [["Au", "6c", 0, 0, 0.2485], ["Sb", "3a", 0, 0, 0], ["Se", "3b", 0, 0, 0.5]], "relaxed_in": "r²SCAN", "starting_structure": "a calculated one from the Alexandria database"}, "ground_state": {"method": "r²SCAN", "program": "dft", "energy_above_hull_meV_per_atom": 114, "magnetic_order": "none"}, "notes_on_the_results": {"notes": ["By Löwdin's projections, Sb's valence shell holds 1.83 s and 3.25 p electrons, of which the p orbital along the axis of Vzz holds 1.12 electrons, and the two across it 1.06 each on average. These counts move charge from anions to cations, so they compare only between sites with like neighbours, and to about 0.03 electron. In our tests an imbalance of under 0.2 electron followed the gradient poorly. In a few test crystals an s electron was worth about −19 mm/s of shift, and a p electron +1."]}, "run_times": {"this_property": ["r²SCAN single point with electric field gradients, 2 runs (4 atoms): 15 s (5,324 k-points) and 27 s (13,500 k-points) on 16 vCPUs (Intel Xeon).", "r²SCAN single point (4 atoms, 2,916 k-points): 42 s on 4 vCPUs (Intel Xeon).", "Together these used 14 vCPU-minutes."]}}